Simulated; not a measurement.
{"formula": "K2Co2PaO6", "space_group": "P1", "property": "effective masses", "method": {"name": "r²SCAN+U without spin–orbit coupling or phonons, as the bare bands' conductivity masses, averaged over each edge's carriers at 300 K", "program": "The DFT code and BoltzTraP2 26.3.1"}, "notes": ["A carrier's mass is the harmonic mean over directions.", "The distance to the next band is the least at one k-point, among the states within 0.1 eV of the edge.", "A density-of-states mass is that of one band with both spins which would hold as many carriers.", "The moments are held in their order, which a real crystal may have lost at 300 K. Another order, even of nearly the same energy, can halve or double a heavy mass.", "Values are capped at 50 mₑ. A heavier mass is only rough, and the interpolation's noise can make it far too light.", "These masses can depend strongly on the U, and with the same U two codes differed by a quarter in one of our tests. Real carriers in such a crystal may hop as small polarons, which are left out.", "In reality an actinide's 5f bands are much changed by spin–orbit coupling and by correlation, which are left out, so the figures for any edge that is made of them are only a rough guide.", "Coordinates of k are in the reciprocal axes of the conventional cell.", "The remaining notes are on the crystal's structure and ground state.", "Few compounds of Pa have been made, so a missing competing phase is likelier than usual.", "In our tests on oxides, the gap in r²SCAN with a U missed measured ones by 0.5 eV on average, and was about as often too wide as too narrow.", "r²SCAN+U can choose the wrong magnetic order, or give one to a crystal that really has none.", "With a U, an order of the d orbitals can distort a crystal far more than it really does."], "caution": "Some of these results are doubtful; see the notes after them.", "values": {"electron_mass_mₑ": 12, "electron_masses_by_direction_mₑ": {"at 15° from [110]": 7.2, "at 15° from a": 9.2, "normal to the ab plane": "over 50"}, "electron_density_of_states_mass_mₑ": 11, "effective_density_of_conduction_states_at_300_K_per_cm3": 9.3e+20, "conduction_bottom_at": "zone-boundary point k = (0, 0.5, −0.5)", "distance_to_the_next_conduction_band_of_its_spin_eV": 0.01, "distance_to_the_conduction_bottom_of_the_other_spin_eV": 1.37, "hole_mass_mₑ": 5.3, "hole_masses_by_direction_mₑ": {"at 6° from a": 1.9, "at 18° from the normal to the ac plane": 31, "normal to the ab plane": "over 50"}, "hole_density_of_states_mass_mₑ": 5.9, "effective_density_of_valence_states_at_300_K_per_cm3": 3.6e+20, "valence_top_at": "zone-boundary point k = (0, 0.5, −0.5)", "distance_to_the_next_valence_band_of_its_spin_eV": 0.15, "distance_to_the_valence_top_of_the_other_spin_eV": 0.4}, "structure": {"cell": {"a": 5.934, "b": 6.003, "c": 6.812, "alpha": 90.35, "beta": 115.74, "gamma": 119.28}, "sites": [["K", "1a", 0, 0, 0], ["K", "1a", 0.179, 0.5881, 0.7608], ["Co", "1a", 0.4133, 0.2062, 0.6169], ["Co", "1a", 0.7653, 0.3727, 0.1516], ["Pa", "1a", 0.5853, 0.7895, 0.3712], ["O", "1a", 0.0728, 0.0953, 0.6113], ["O", "1a", 0.127, 0.4997, 0.1589], ["O", "1a", 0.5167, 0.9761, 0.6077], ["O", "1a", 0.5267, 0.0327, 0.1495], ["O", "1a", 0.6323, 0.5356, 0.6091], ["O", "1a", 0.687, 0.6369, 0.165]], "relaxed_in": "r²SCAN+U (U = 2.3 eV on Co)", "starting_structure": "a calculated one from the Alexandria database"}, "ground_state": {"method": "r²SCAN+U", "program": "dft", "energy_above_hull_meV_per_atom": 131, "magnetic_order": "ferrimagnetic"}, "notes_on_the_results": {"notes": ["Electrons, whose edge lies at the zone-boundary point k = (0, 0.5, −0.5): 7.17 mₑ at 15° from [110], 9.18 at 15° from a and 260 normal to the ab plane, with a harmonic mean of 11.9. Their density-of-states mass, that of one band with both spins which would hold as many carriers as all their valleys do, is 11.1 mₑ. At the edge's own wavevector, the next band of its spin lies 0.24 eV higher. Among the states within 0.1 eV of the edge, that vertical distance falls to about 0.01 eV. The other spin's edge lies about 1.37 eV higher.", "Holes, whose edge lies at the zone-boundary point k = (0, 0.5, −0.5): 1.95 mₑ at 6° from a, 30.6 at 18° from the normal to the ac plane and 55 normal to the ab plane, with a harmonic mean of 5.32. Their density-of-states mass, that of one band with both spins which would hold as many carriers as all their valleys do, is 5.94 mₑ. At the edge's own wavevector, the next band of its spin lies 0.24 eV lower. Among the states within 0.1 eV of the edge, that vertical distance falls to about 0.15 eV. The other spin's edge lies about 0.40 eV lower.", "The remaining notes are on the crystal's structure and ground state.", "The crystal's relaxation began in space group R-3m with 11 atoms in the primitive cell, and didn't keep that symmetry."], "on_the_method": {"known_error": "We have no test on magnets or on bands as narrow as its electrons' and holes', whose masses depend strongly on the functional and the U, and whose real carriers often hop as small polarons."}}, "run_times": {"this_property": ["r²SCAN+U single point with band energies, 6 runs (11 atoms, 240 k-points, spin-polarised): from 53 s (bands at 148 k-points) to 2.4 min (bands at 320 k-points) on 16 vCPUs, summing to 11 min.", "BoltzTraP2, band interpolation and Boltzmann transport (11 atoms, 7 bands, 462 irreducible k-points): 14 s on 4 vCPUs (AMD EPYC).", "Together these used 2.9 vCPU-hours."]}}